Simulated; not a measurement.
{"formula": "Na2NpTeO7", "space_group": "Ama2", "property": "band gap", "method": {"name": "HSE06, without phonons or spin–orbit coupling", "program": "dft", "known_error": "We have no test on such magnets, and in our tests on four magnetic dioxides of actinides HSE06 missed the measured gap by 0.3 eV on average."}, "notes": ["Spin–orbit coupling, which is left out, splits a partly filled f shell, and may change this gap markedly.", "Coordinates of k are in the reciprocal axes of the conventional cell.", "The remaining notes are on the crystal's structure and ground state.", "A partly filled 5f shell has several states in r²SCAN, and a calculation can end in one that is up to 0.1 eV per atom above the lowest, with another gap and another ranking of the magnetic orders.", "The ground state's moments on neptunium are the spins alone, without the orbital moments that spin–orbit coupling brings. The real moments on neptunium, and their order, may be quite different, or they may vanish.", "r²SCAN puts the filled 5f levels of neptunium too high and the empty ones too low, so the real gap may be much wider than r²SCAN's, as it was by 1.5 to 2 eV in our tests of three dioxides.", "r²SCAN can choose the wrong magnetic order, or give one to a crystal that really has none."], "caution": "The crystal's structure or ground state is in some doubt; see the notes after the results.", "values": {"band_gap_eV": 3.48, "gap_type": "direct", "valence_top_at": "zone-boundary point k = (0.5, 0.5, 0.5)", "conduction_bottom_at": "zone-boundary point k = (0.5, 0.5, 0.5)", "least_direct_gap_eV": 3.48, "band_gap_with_spin_orbit_eV": null, "sizes_of_the_largest_moments_within_atomic_spheres_μB": {"Np": 0.85}}, "structure": {"cell": {"a": 7.505, "b": 10.394, "c": 7.507}, "sites": [["Na", "4a", 0, 0, 0], ["Na", "4b", 0.25, 0.23, 0.2677], ["Np", "4b", 0.25, 0.2397, 0.7554], ["Te", "4a", 0, 0, 0.5242], ["O", "4b", 0.25, 0.0533, 0.529], ["O", "4b", 0.25, 0.1512, 0.9673], ["O", "4b", 0.25, 0.3285, 0.5466], ["O", "8c", 0.0168, 0.3711, 0.2017], ["O", "8c", 0.0454, 0.3785, 0.84]], "relaxed_in": "r²SCAN", "starting_structure": "a guess, made by putting other elements into another crystal's structure, and relaxing or resizing it with learned potentials"}, "ground_state": {"method": "r²SCAN", "program": "dft", "energy_above_hull_meV_per_atom": 0, "band_gap_eV": 1.53, "band_gap_with_spin_orbit_eV": 1.13, "magnetic_order": "antiferromagnetic", "kind_of_order_is_decided_in_this_method": false}, "notes_on_the_results": {"notes": ["HSE06 with spin–orbit coupling isn't set up here for magnets. The change that the coupling makes in r²SCAN would leave a gap of 3.08 eV, but what it does to this partly filled shell there needn't hold in HSE06.", "The remaining notes are on the crystal's structure and ground state.", "The magnetic order is undecided, since the lowest states are too close to rank with confidence.", "The gap depends on the order: in r²SCAN and on the same k-points, another state, with a net moment of 1.0 μB per formula unit, has a gap that is 0.06 eV narrower."]}, "run_times": {"this_property": ["HSE06 single point with band energies, 2 runs (22 atoms, 36 k-points, spin-polarised): 6.7 min (bands at 5 k-points) and 7.6 min (bands at 4 k-points) on 16 vCPUs (Intel Xeon).", "PBEsol+U single point, 2 runs (22 atoms, 8 k-points, spin-polarised): 11 to 15 s each on 4 vCPUs (AMD EPYC).", "PBEsol+U search for the lowest filling of the orbitals (22 atoms, 8 k-points, spin-polarised, light settings): 37 s on 4 vCPUs (AMD EPYC).", "Together these used 3.9 vCPU-hours."]}}